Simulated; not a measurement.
{"formula": "CuAuGa2Se4", "space_group": "I-42m", "property": "orbital make-up of the electronic states", "method": {"name": "r²SCAN, with Löwdin's projections of the states", "program": "our DFT code", "known_error": "In our tests on 61 crystals, our DFT code and VASP agreed within 0.05 eV on a centre and 1 point on a share nine times in ten, but another choice of orbitals often changes a share by 10 to 60% of itself, and typically moves a centre by 0.1 eV, or by 0.3 for an early metal's d and 0.7 for a metal's p."}, "notes": ["Our DFT code projects the states on free atoms' orbitals, made orthogonal by Löwdin's method, and our own script averages over energy, so counts and shares are approximate.", "A shell's centre is the mean energy of the middle 80% of its filled states, over all its element's atoms, and its marks are the means around their 10% and 90% points. Its count includes its share of the bonds, so a formally empty shell has one too.", "Energies are from the Fermi level, and states are counted down to −12 eV, or −17 for Ga 4s, Ga 4p and Se 4p. A shell may have gaps between its marks, so its centre is a mean and needn't be a level. Weight in a distant band can pull a mark far out, and the centre too.", "Densities of states are of both spins, and are converged to about 5%, except beside narrow peaks and in dips. Those at the Fermi level are averaged over about 0.1 eV, so beside a steep edge they take in its tail.", "The rest of the states lies in shells that aren't named, such as most elements' outer s, or in no orbital, as between the atoms. Most metals' empty p shells aren't projected on, so their neighbours' counts and shares take in part of that weight.", "These states are calculated without spin–orbit coupling, which would split Au 5d and Se 4p.", "The remaining notes are on the crystal's structure and ground state.", "r²SCAN puts Cu's and Ag's filled d levels too high, so such a compound's gap is typically 0.6 to 1.1 eV too narrow, and can close."], "structure": {"cell": {"a": 5.638, "c": 11.652}, "sites": [["Cu", "2a", 0, 0, 0], ["Au", "2b", 0, 0, 0.5], ["Ga", "4d", 0, 0.5, 0.25], ["Se", "8i", 0.2357, 0.2357, 0.1278]], "relaxed_in": "r²SCAN", "starting_structure": "a calculated one from the Alexandria database"}, "values": {"filled_shells": {"Cu 3d": {"electrons_per_atom": 9.8, "centre_eV": -2.03, "lower_mark_eV": -3.8, "upper_mark_eV": -0.9}, "Au 5d": {"electrons_per_atom": 9.7, "centre_eV": -3.61, "lower_mark_eV": -5.1, "upper_mark_eV": -1.5}, "Ga 4s": {"electrons_per_atom": 1.1, "centre_eV": -7.91, "lower_mark_eV": -14.5, "upper_mark_eV": -3.9}, "Ga 4p": {"electrons_per_atom": 1.7, "centre_eV": null, "lower_mark_eV": null, "upper_mark_eV": -2.2}, "Se 4p": {"electrons_per_atom": 4.6, "centre_eV": -3.99, "lower_mark_eV": -6.7, "upper_mark_eV": -1.0}}, "states_at_the_fermi_level_per_eV_per_atom": 0.005, "mean_states_per_eV_per_atom_in_ranges_from_the_fermi_level": {"−1.5 to 0 eV": 0.53, "−0.3 to 0 eV": 0.11, "0 to 0.3 eV": 0.002, "0 to 1.5 eV": 0.1}, "shares_at_the_fermi_level_percent": {"Se 4p": 59, "Cu 3d": 25, "Au 5d": 13, "Ga 4p": 1, "the rest": 2}, "states_at_the_fermi_level_per_eV_per_atom_of_its_element": {"Cu 3d": 0.01, "Au 5d": 0.005, "Ga 4s": 0.0, "Ga 4p": 0.0, "Se 4p": 0.006}}, "ground_state": {"method": "r²SCAN", "program": "our DFT code", "energy_above_hull_meV_per_atom": 68, "magnetic_order": "none"}, "notes_on_the_results": {"notes": ["Part of Ga 4p lies far down, among the s bands, which pull its lower mark down to −14.1 eV, and can pull its centre too, which comes out at −6.54 eV, so neither is given as a value.", "Within 1.5 eV of the Fermi level the density of states, per eV and atom and averaged over about 0.1 eV, is highest (1.09) at the lower end of that range. Within 1.5 eV of the Fermi level it is lowest (0.002) at +0.15 eV."]}, "run_times": {"this_property": ["Our DFT code, r²SCAN single point with density of states (8 atoms, 7×7×7 k-mesh, 13×13×13 k-mesh for the density of states): 28 s on 16 vCPUs (AMD EPYC)."]}}